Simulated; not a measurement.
{"film": "amorphous In–Ga–Zn oxide (In:Ga:Zn = 10:1:1)", "defect": "one added H", "method": "Plane-wave PAW DFT in VASP 6.6.1, with the potentials In_d, Ga_d_GW, Zn, O and H, at 450 eV, in a periodic amorphous cell of about 72 metal atoms, made self-consistent at the one k-point (¼, ¼, ¼). Each run begins with a rough one in PBEsol, which in a charged cell gives a BRMIX warning, as it starts from neutral atoms. Every run is a single point at a structure that r²SCAN relaxed in our DFT code, in a cell that a learned potential had quenched. A defect's structure is a minimum from a search about one site. It needn't be the lowest there, nor its charge the stable one. The cell has one defect for about 100 O, and a uniform background cancels any charge. Its O are matched to the perfect film's by the least movement, which also names any vacant site, and a distance from the defect is from the nearest of that site and its H. r²SCAN and LAK are meta-GGAs, and HSE06 is a screened hybrid. A shift is a core electron's binding energy, as XPS sees it, less its element's mean in the perfect cell. An initial-state shift has no hole, and is that of the depth of r²SCAN's 1s level, for the metals too. A shift with the hole comes from the cost in total energy of taking an electron from one atom's O 1s, In 3d, Ga 2p or Zn 2p shell and out of the cell, while the valence electrons relax, without spin, and the atoms and the other core electrons are held. That cost less the 1s level's depth is set against its mean over eight O, or two atoms of that metal, drawn at random from the perfect cell, and the difference is added to the initial-state shift. A defect's cell is aligned with the perfect one on the levels of the half of the atoms that lie furthest from the defect. The atoms described are any hydroxyl's O, the nearest metal to any H on metal and, where electrons are trapped, the nearby metal or pair of metals whose spheres gain most s electrons in r²SCAN. Beside an H, those must also match the metals that hold the electrons in our DFT code. If that leaves no O or no metal, the most changed one is added, which is that within 4 Å whose 1s level the defect moves most, up or down. In, Ga and Zn count as bonded to O within 2.65, 2.35 and 2.5 Å, and to H within 2.45, 2.2 and 2.25, and H to O within 1.3.", "film's_making": "The film is modelled by 7 cubic, periodic and stoichiometric cells of 177 atoms, with no surface and no hydrogen of their own. A learned potential cooled each from a melt, at 30 K/ps from 1,900 to 700 K, at no pressure. Most compositions were cooled more slowly, but those like this one then tend to crystallise. 1 more of this film's cells was dropped for beginning to crystallise. r²SCAN relaxed the cells to zero pressure, though a cube keeps a shear stress of about 1 GPa, and aged them: it put a vacancy (neutral, and +2) or a proton at each O, or a hydride beside each metal atom, relaxed, undid that and relaxed again, and kept any form that was over 0.04 eV lower with no O–O or metal–metal bond. A wider search can still find lower ones. A sputtered or ALD film isn't made so, and its structure may differ.", "known_errors": "An initial-state shift can have the wrong sign beside a defect: in our first 450 or so defects, r²SCAN's hole added 0.4 to 1.0 eV at a hydroxyl, and took 0.3 to 1.0 eV from a metal with trapped electrons, 0.2 ± 0.1 from a hydride's metal and 0.1 ± 0.2 from an O beside a vacancy. Beside a charged defect that was alone, with no free carriers, the shifts would be roughly 0.2 eV higher for each positive charge and lower for each negative one, which can be 100% of them, and that isn't added. The few drawn atoms leave the zero of the shifts with a hole unsure by about 0.04 eV, or 8% of a shift of 0.5 eV. In five defects' cells, a cutoff of 600 eV or four k-points moved r²SCAN's shifts by at most 0.01 eV, or 2% of their mean size. Between gases, such shifts were within about 5% of those of PySCF with all electrons, though each metal had only two or three gases. No larger cell was tried, and no second code has repeated a film.", "lab_check": "Against hydroxyls' measured O 1s shifts in eight crystalline hydroxides and oxyhydroxides, r²SCAN's were 14% (0.16 eV) off on average, mostly too small, which passes our bar of 25%. LAK's and HSE06's were 12% off. In amorphous InGaZnO₄, ZnGa₂O₄ and ZnAl₂O₄, seven separations of O 1s from a metal's line, less the same in that metal's own oxide, were 92% (0.23 eV) off in r²SCAN, which misses that bar, though the sources themselves scatter by 0.1 to 0.3 eV. The shifts of metal–metal bonds in GaSe and InSe had the right sign and were 33% too small, but are too few for a test. No shift at a vacancy or a hydride was checked.", "series": "XPS shifts: added H atoms in amorphous In–Ga–Zn oxide (In:Ga:Zn = 10:1:1)", "cell": {"name": "cell 7, site 116", "atoms_with_no_defect": "In60 Ga6 Zn6 O105", "side_Å": 13.43, "film's_density_g/cm³": 6.57}, "charge": "−1", "hydrogen_is": "H on metal", "atoms_within_4_Å_of_the_defect_or_described_below,_by_their_numbers_in_this_cell,_xyz_in_Å": "H 177: 0.00 0.00 0.00; In 51: -1.28 -0.78 -0.93; O 106: 0.82 1.53 2.04; Zn 68: 0.99 -2.55 0.28; O 130: 1.49 -1.40 1.96; O 75: -0.97 -2.65 0.42; In 5: 2.75 -0.13 0.78; O 84: 2.25 -1.59 -0.80; O 116: -1.79 1.14 -1.97; O 87: -0.38 -1.10 -2.81; O 140: -2.82 -0.74 0.89; O 81: -0.19 3.05 -0.35; O 78: 2.92 1.07 -0.98; In 22: 1.44 2.52 -1.54; Ga 65: -1.87 -1.96 1.92; O 88: -1.06 -0.90 3.18; In 26: -0.77 2.79 1.95; Ga 62: -2.04 2.67 -0.98; In 12: 0.81 0.03 3.47; O 74: -2.62 2.35 0.75; In 16: -0.64 0.72 -3.80; O 77: 1.34 1.52 -3.39; O 157: -3.26 -1.28 -1.86", "about_this_form": ["This form is a minimum in r²SCAN, but not in HSE06. Relaxing it in HSE06 in our DFT code led to another structure, with a move of 0.6 Å. All values here, HSE06's included, are at r²SCAN's structure.", "This form came from a search for H on metal, which usually isn't the lowest at this charge: in r²SCAN a hydroxyl beside a metal–metal bond is often lower."], "atoms": [{"line": "O 1s of atom 75", "is": "the most changed O within 4 Å", "neighbours_(and_how_many_O_each_metal_has)": "Ga at 1.88 Å (4 O), Zn at 1.97 Å (4 O), In at 2.22 Å (5 O), In at 2.33 Å (5 O)", "from_the_defect_Å": 2.85, "in_the_perfect_film": "Ga at 1.91 Å (4 O), Zn at 2.00 Å (4 O), In at 2.16 Å (5 O), In at 2.32 Å (5 O)", "moved_from_there_Å": 0.14, "initial-state_shift_in_r²SCAN_eV": 0.45, "of_which_the_change_from_the_perfect_film_eV": -0.54, "shift_with_the_hole_eV": {"r²SCAN": 0.53, "LAK": 0.52, "HSE06": 0.52}}, {"line": "In 3d of atom 51", "is": "the nearest metal to an H on metal", "neighbours": "O at 2.11, 2.24, 2.24, 2.33 and 2.38 Å; H at 1.76 Å; nearest metal Zn at 3.13 Å", "from_the_defect_Å": 1.76, "in_the_perfect_film": "O at 2.05, 2.14, 2.16, 2.18 and 2.26 Å; nearest metal Zn at 3.03 Å", "moved_from_there_Å": 0.35, "initial-state_shift_in_r²SCAN_eV": 0.11, "of_which_the_change_from_the_perfect_film_eV": -0.71, "shift_with_the_hole_eV": {"r²SCAN": 0.01, "LAK": -0.01, "HSE06": -0.02}}], "other_atoms_within_4_Å": {"columns": "the atom (and its neighbours), its distance from the defect in Å, its initial-state shift in r²SCAN, and the change in that from the perfect film, in eV", "rows": ["O 106 (In2Ga) 2.68 0.10 -0.05", "Zn 68 (4 O) 2.75 0.01 -0.03", "O 130 (In3Zn) 2.83 0.24 -0.03", "In 5 (5 O) 2.86 -0.33 -0.01", "O 84 (In3Zn) 2.87 -0.45 -0.05", "O 116 (In3Ga) 2.89 0.22 -0.32", "O 87 (In3) 3.04 -0.64 -0.47", "O 140 (In2GaZn) 3.04 0.19 -0.40", "O 81 (In3Ga) 3.07 0.08 0.02", "O 78 (In4) 3.26 0.12 0.02", "In 22 (5 O) 3.28 -0.12 0.04", "Ga 65 (4 O) 3.32 0.11 -0.28", "O 88 (In2Ga) 3.47 -0.10 -0.08", "In 26 (6 O) 3.49 0.22 0.01", "Ga 62 (5 O) 3.50 -0.03 -0.06", "In 12 (6 O) 3.56 0.01 -0.02", "O 74 (In3Ga) 3.59 0.06 -0.03", "In 16 (6 O) 3.92 -0.38 -0.16", "O 77 (In4) 3.95 -0.08 -0.04", "O 157 (In3Zn) 3.96 0.56 -0.23"]}, "initial-state_shifts_in_r²SCAN_of_the_cell's_105_O": {"mean_change_from_the_perfect_film_of_the_13_within_4_Å_eV": -0.17, "greatest_eV": {"here": 0.67, "at_the_same_sites_in_the_perfect_film": 0.99}, "number_over_+0.8_eV": {"here": 0, "at_the_same_sites_in_the_perfect_film": 1}}, "rough_addition_to_the_shifts_beside_the_defect_if_it_were_alone,_with_no_background_or_free_carriers,_as_a_point_charge_in_the_film's_calculated_static_permittivity_eV": -0.17, "mean_seconds_for_one_hole_on_16_vCPUs,_with_the_last_two_starting_from_r²SCAN's_orbitals": {"the start in PBEsol": 300, "r²SCAN": 454, "LAK": 586, "HSE06": 3144}, "run_times": ["r²SCAN ground state, with core levels and field gradients, in VASP, 2 runs (177 to 178 atoms): 497 to 959 s each on 16 vCPUs (AMD EPYC).", "single points with a core hole in r²SCAN, then LAK, then HSE06, in VASP, 2 runs (178 atoms): 3,274 to 5,696 s each on 16 vCPUs (AMD EPYC, Intel Xeon).", "LAK ground state, with core levels and field gradients, in VASP (178 atoms): 1,207 s on 16 vCPUs (AMD EPYC).", "HSE06 ground state, with core levels and field gradients, in VASP (178 atoms): 3,511 s on 16 vCPUs (AMD EPYC)."]}